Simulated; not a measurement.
{"property": "how strain changes a hop's barrier", "host": "hexagonal La2O3", "formula": "La2O3", "defect": "Ga on a site of La paired with a vacancy of La", "symbol": "Ga_La–v_La", "method": "Plane-wave PAW DFT, in a supercell of 120 sites with one k-point away from Γ, Gaussian smearing of 0.01 eV and no symmetry, at 0 K and without vibrations, dispersion or spin–orbit coupling. The starts are the lowest form and the highest saddle of the lowest path for long-range travel that a search with elastic bands had found in r²SCAN, without strain and with an older build. That path keeps the vacancy within 5.6 Å of the guest. r²SCAN relaxed the atoms to 0.005 eV/Å without strain, and to 0.01 at each strain of the series. The saddle, to twice those forces, came from a minimum-mode search that tested its curvature and order once but not its ends, and was mostly followed by relaxations across that mode and our own Newton steps along it. HSE06 and PBEsol each moved the atoms again, without strain. Each method has its own lattice and elastic constants, and its cutoff's middle is 570 eV in r²SCAN, 510 eV in HSE06 and 510 eV in PBEsol. Each relaxed cell was searched for lower electronic states. A strained one starts from the unstrained structure and magnetic order, so another form may come lower under strain. Dipoles come from the stress less the perfect supercell's, averaged over the defect's own symmetry. Charged formation energies have Kumagai and Oba's correction, with r²SCAN's static permittivity and its slope in the strain. Their dipoles take the band edge's own slope, in place of the program's estimated offset. A barrier is a plain difference of energies.", "known_error": "This kind missed its check against measurements. The main methods missed five measured migration volumes, all small, by 93% of their mean size on average. Only one was in a host with a gap, germanium, where r²SCAN has the right sign but over twice the size. No saddle's anisotropy was checked. A migration volume can depend on the supercell's size, mostly in oxides and Ge. In r²SCAN a larger supercell changed 13 of 77 migration volumes by over 10% and 0.5 Å³, with a median of 19% among those. Ten of them were among the 32 in oxides, and two among the five in Ge.", "definitions": "Strain and stress are positive in tension. The conventional cell's a lies along x and its b in the plane of x and y, and tensors are listed as xx, yy, zz, yz, xz and xy. The elastic dipole is minus the formation energy's slope in the strain, with the atoms' chemical potentials fixed. The relaxation volume is that energy's slope in the pressure, where 1 Å³ is 6.24 meV/GPa. It's the crystal's change of volume at a fixed number of sites. An atom's listed neighbours are only its nearest, and may leave out bonds that are over about a tenth longer. So these volumes and the series leave out the new site that a vacancy's atom may take elsewhere, which its formation volume and enthalpy would include. A charged defect's values depend on where its electrons go, and have the Fermi level tied to the valence band's top unless they name the conduction band. Where a strain splits either edge, dipoles and slopes take its mean. In this host two valleys of the valence band's top are nearly level, so its slope is a blend of theirs. The barrier is the saddle's energy over the lowest form's, which needn't lie beside it, and leaves out the defect's formation. The migration dipole is the saddle's less the mean over the lowest form's orientations, and a positive migration volume means that pressure raises the barrier. Under biaxial strain the crystal is a film on the named plane with a free face, and under uniaxial stress a bar along the named direction with free sides, both by linear elasticity. Slopes are for the printed orientation under each equivalent plane or direction. The series takes at each sign the one that lowers the energy most, as if the defect could turn, and does so for the form and the saddle separately, so it gives the easiest copy of this hop, which needn't be enough for long-range travel. The barrier's slopes hold only while a strain splits the lowest form's orientations by less than kT.", "notes": ["Another saddle on the path lay within 0.15 eV of this one, and could become the highest under strain.", "This charge needn't be the stable one at a given Fermi level.", "Without strain, one such path runs only within one plane, or any equivalent one, and the search found none as low that spreads further.", "In r²SCAN the correction for the charge's images gives +4 Å³ of the relaxation volume of the lowest form, which is less sure for that.", "HSE06 has no value for the saddle, since the search left this saddle.", "In r²SCAN the correction for the charge's images gives +4 Å³ of the relaxation volume of the saddle, which is less sure for that.", "At a biaxial strain of +2% in r²SCAN, the saddle may have changed its form, as an atom moved 0.35 Å.", "The series has no value for the saddle at a biaxial strain of -2%, since the search left this saddle."], "host_crystal": {"space_group": "P-3m1", "a_b_c_Å": {"r²SCAN": [3.935, 3.935, 6.127], "HSE06": [3.919, 3.919, 6.139], "PBEsol": [3.906, 3.906, 6.041]}, "volume_per_atom_Å3": {"r²SCAN": 16.43, "HSE06": 16.33, "PBEsol": 15.97}, "bulk_modulus_GPa": {"r²SCAN": 116, "HSE06": 117, "PBEsol": 117}, "elastic_constants_in_r²SCAN_GPa": {"C11": 212, "C12": 127, "C13": 85, "C14": 31, "C24": -31, "C33": 134, "C44": 64, "C56": 31, "C66": 43}, "band_gap_eV": {"r²SCAN": 4.23, "HSE06": 5.28, "PBEsol": 3.77}, "gap_under_pressure_meV_per_GPa": {"r²SCAN": 1.8, "HSE06": 5.2, "PBEsol": 2.1}}, "lowest_form": {"charge": -3, "net_spin_μB": 0, "structure_in_r²SCAN": {"point_group_within_0.1_Å": "m", "in_words": "One Ga has 4 O at 1.85 to 1.91 Å, and lies 0.75 Å from a site of La, which in the perfect crystal has 7 neighbours at a mean 2.53 Å. A site of La, which in the perfect crystal has 7 neighbours at a mean 2.53 Å, is empty, with 1 O at 2.29 Å, 2 O at 2.49 Å and 4 O at 3.05 to 3.08 Å from its middle. The host's other largest moves are O by 0.74 Å, O by 0.43 Å, O by 0.43 Å and O by 0.40 Å.", "nearest_atoms_Å": ["Ga 0.00 -1.09 -1.18", "O 0.00 0.63 -1.85", "O 0.00 -1.14 0.70", "O -1.62 -2.08 -1.37", "O 1.62 -2.08 -1.37", "O -2.07 2.27 0.45", "O 2.07 2.27 0.45", "O 0.00 3.68 2.80", "O 2.27 -0.20 2.82", "O -2.27 -0.20 2.82", "O 2.32 0.00 -3.61"]}, "Bader_charges_and_volumes_in_r²SCAN": "Ga +1.88 e and 10.0 Å³; the perfect host's La +2.09 e and 18.8 Å³; the perfect host's O -1.39 e and 14.8 Å³", "elastic_dipole_eV": {"r²SCAN": [-0.4, -4.3, -0.7, 2.1, 0.0, 0.0], "HSE06": [0.0, -4.2, 3.1, 2.0, 0.0, 0.0], "PBEsol": [-3.1, -6.7, 2.4, 2.1, 0.0, 0.0]}, "relaxation_volume_Å3": {"r²SCAN": -1.8, "HSE06": 1.5, "PBEsol": -0.2}, "relaxation_volume_with_the_Fermi_level_at_the_conduction_band_Å3": {"r²SCAN": -2.7, "HSE06": -1.0, "PBEsol": -1.2}}, "saddle": {"charge": -3, "net_spin_μB": 0, "structure_in_r²SCAN": {"point_group_within_0.1_Å": "1", "in_words": "One Ga has 4 O at 1.86 to 1.90 Å, and lies 0.54 Å from a site of La, which in the perfect crystal has 7 neighbours at a mean 2.53 Å. One O has 1 Ga at 1.86 Å, 1 La at 2.35 Å, 1 La at 2.54 Å and 1 La at 2.71 Å, and lies 1.06 Å from a site of O, which in the perfect crystal has 4 neighbours at a mean 2.39 Å. One La lies between the sites, with 3 O at 2.24 to 2.44 Å, 2 O at 2.69 to 2.72 Å, 1 O at 2.96 Å and 1 Ga at 3.23 Å. A site of La, which in the perfect crystal has 7 neighbours at a mean 2.53 Å, is empty, with 2 O at 2.00 to 2.15 Å, 1 O at 2.30 Å, 3 O at 3.01 to 3.14 Å and 1 O at 3.38 Å from its middle. A site of La, which in the perfect crystal has 7 neighbours at a mean 2.53 Å, is empty, with 2 O at 2.19 to 2.23 Å, 1 O at 2.68 Å, 2 O at 2.91 to 2.97 Å, 1 O at 3.13 Å and 1 O at 3.44 Å from its middle. The host's other largest moves are O by 0.99 Å, O by 0.58 Å, O by 0.53 Å and O by 0.51 Å.", "nearest_atoms_Å": ["Ga 0.57 -2.08 -0.47", "O 0.59 -0.38 -1.22", "La -0.28 0.85 0.58", "O 2.18 -3.00 -0.47", "O -1.05 -3.04 -0.47", "O 0.43 -1.62 1.37", "O 2.06 1.36 1.08", "O -1.25 3.32 -0.02", "O -3.11 0.25 -0.06", "O -1.45 1.34 2.43", "La 0.44 0.15 -3.70", "La 2.66 1.38 -1.23", "O 3.00 -0.89 -2.66", "O 0.74 2.60 -2.53", "O -1.78 -1.14 -2.83", "O -3.62 2.65 -2.56", "O 2.81 -1.04 3.63", "O 0.79 2.88 3.72", "O -1.58 -1.31 3.83"]}, "Bader_charges_and_volumes_in_r²SCAN": "Ga +1.86 e and 9.6 Å³; O -1.36 e and 15.1 Å³; La +2.11 e and 21.2 Å³", "elastic_dipole_eV": {"r²SCAN": [1.3, -3.3, 5.5, 5.3, -3.6, -0.3], "PBEsol": [-1.7, -6.2, 9.1, 5.0, -3.7, -0.2]}, "relaxation_volume_Å3": {"r²SCAN": 4.3, "PBEsol": 6.1}, "relaxation_volume_with_the_Fermi_level_at_the_conduction_band_Å3": {"r²SCAN": 3.4, "PBEsol": 5.1}}, "hop": {"largest_moves_between_its_ends": "La by (2.0, -1.0, 3.1) Å and O by (0.1, 0.0, 0.9) Å", "barrier_eV": {"r²SCAN": 1.5, "PBEsol": 1.56}, "migration_dipole_eV": {"r²SCAN": [3.8, -0.8, 6.3, 5.3, -3.6, -0.3], "PBEsol": [3.3, -1.2, 6.8, 5.0, -3.7, -0.2]}, "migration_volume_Å3": {"r²SCAN": 6.3, "PBEsol": 6.5}, "slopes_of_the_barrier": {"meV_per_%_of_biaxial_strain": {"(0 0 1)": {"r²SCAN": 51, "PBEsol": 68}}, "meV_per_%_of_strain_under_uniaxial_stress": {"[1 0 0]": {"r²SCAN": 15, "PBEsol": 15}, "[1 1 0]": {"r²SCAN": -13, "PBEsol": -7}, "[0 1 0]": {"r²SCAN": 27, "PBEsol": 33}}}, "classical_rates_with_an_assumed_prefactor_of_1e13_per_s": {"at_400_°C": {"log10_of_hops_per_s": {"r²SCAN": 1.8, "PBEsol": 1.3}, "factor_at_1_GPa_of_pressure": {"r²SCAN": 0.51, "PBEsol": 0.5}, "range_of_the_methods_in_decades": 0.4}}}, "agreement_of_the_methods": "Each of the defect's volumes and slopes has 2 to 3 methods. Of the 9 that aren't close to zero, they differ on the sign of 1 (the volume of the lowest form), and their range is a median 30% of the largest size.", "series_in_r²SCAN": {"hydrostatic_pressure": {"volume_change_%": [-1.5, 0.0, 1.5], "pressure_GPa": [1.79, 0.0, -1.68], "lowest_form": {"mean_distance_from_Ga_to_its_4_nearest_O_Å": [1.881, 1.885, 1.889], "mean_distance_from_an_empty_site_of_La_to_its_neighbours_Å": [2.765, 2.794, 2.822]}, "saddle": {"mean_distance_from_Ga_to_its_4_nearest_O_Å": [1.872, 1.875, 1.879], "mean_distance_from_an_empty_site_of_La_to_its_neighbours_less_any_that_has_left_its_site_Å": [2.739, 2.76, 2.784]}, "barrier_eV": [1.566, 1.5, 1.427]}, "biaxial_strain_on_(0 0 1)": {"strain_%": [-2.0, -1.0, 0.0, 1.0, 2.0], "stress_GPa": [-5.02, -2.41, 0.0, 2.2, 4.2], "volume_change_per_unit_strain": 0.73, "lowest_form": {"mean_distance_from_Ga_to_its_4_nearest_O_Å": [1.868, 1.877, 1.885, 1.893, 1.9], "mean_distance_from_an_empty_site_of_La_to_its_neighbours_Å": [2.757, 2.775, 2.794, 2.813, 2.833]}, "saddle": {"mean_distance_from_Ga_to_its_4_nearest_O_Å": [null, 1.87, 1.875, 1.88, 1.883], "mean_distance_from_an_empty_site_of_La_to_its_neighbours_less_any_that_has_left_its_site_Å": [null, 2.748, 2.76, 2.777, 2.795]}, "barrier_eV": [null, 1.433, 1.5, 1.523, 1.496]}, "uniaxial_stress_along_[1 0 0]_unless_another_is_named": {"strain_%": [-1.0, 0.0, 1.0], "stress_GPa": [-0.89, 0.0, 0.87], "volume_change_per_unit_strain": 0.14, "lowest_form": {"direction": ["[1 1 0]", null, "[1 0 0]"], "mean_distance_from_Ga_to_its_4_nearest_O_Å": [1.883, 1.885, 1.886], "mean_distance_from_an_empty_site_of_La_to_its_neighbours_Å": [2.79, 2.794, 2.797]}, "saddle": {"direction": ["[0 1 0]", null, "[1 1 0]"], "mean_distance_from_Ga_to_its_4_nearest_O_Å": [1.876, 1.875, 1.877], "mean_distance_from_an_empty_site_of_La_to_its_neighbours_less_any_that_has_left_its_site_Å": [2.761, 2.76, 2.768]}, "barrier_eV": [1.476, 1.5, 1.496]}}, "run_times": ["r²SCAN relaxation and search for lower states of the perfect supercell, in the DFT code (120 atoms): 177 s on 8 vCPUs (AMD EPYC).", "r²SCAN relaxation and search for lower states, in the DFT code (119 atoms): 367 s on 8 vCPUs (Intel Xeon).", "r²SCAN relaxations and searches for lower states under strain of the perfect supercell, in the DFT code, 5 runs (120 atoms): 315 to 698 s each on 8 vCPUs (AMD EPYC).", "r²SCAN relaxations and searches for lower states under strain, in the DFT code (119 atoms): 1,407 s on 8 vCPUs (AMD EPYC).", "r²SCAN saddle search and search for lower states, in the DFT code (119 atoms): 644 s on 8 vCPUs (AMD EPYC).", "r²SCAN saddle searches and searches for lower states under strain, in the DFT code (119 atoms): 3,107 s on 8 vCPUs (AMD EPYC).", "HSE06 relaxation and search for lower states of the perfect supercell, in the DFT code (120 atoms): 48 s on one H200.", "HSE06 relaxation and search for lower states, in the DFT code (119 atoms): 27 s on one H200.", "HSE06 saddle search and search for lower states, in the DFT code (119 atoms): 81 s on one H200.", "PBEsol relaxation and search for lower states of the perfect supercell, in the DFT code (120 atoms): 154 s on 8 vCPUs (AMD EPYC).", "PBEsol relaxation and search for lower states, in the DFT code (119 atoms): 246 s on 8 vCPUs (Intel Xeon).", "PBEsol saddle search and search for lower states, in the DFT code (119 atoms): 485 s on 8 vCPUs (Intel Xeon)."]}